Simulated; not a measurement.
{"material": "MoNi₄ on InAs(110)", "family": "metallic compounds on III–V and II–VI semiconductors", "design": {"semiconductor": "InAs", "face": "(110)", "contact": "MoNi4"}, "name": "MoNi₄ on InAs(110)", "semiconductor": "InAs", "semiconductor_face": "(110)", "contact": "MoNi4", "contact_structure": "relaxed from COD 1523776", "contact_space_group": "I4/m", "spin": "none, so any magnetic order is left out", "terminating_element": null, "segregated_element": null, "method": "Periodic cells of alternating semiconductor and contact, each with two interfaces and its own orientation of the contact, which takes the strain. The learned potential PET-MAD chose each cell's endings and arrangement. Our DFT code then relaxed all but the semiconductor's middle in r²SCAN (PAW, 480 eV). A barrier joins r²SCAN's Fermi level to the bulk's HSE06 band edges through the electrostatic potential in that middle, with spin–orbit coupling in the valence edge. It and the interface energy are means of the cell's two interfaces. The interface energy is against the bulk semiconductor and the strained contact, whose strain energy is the learned potential's, at the chemical potentials given, which are in the middle of any range that is left free, and against the pure element for any added atoms. That with no reservoir has each cell at the potentials that favour it least, of those that the two crystals allow. A relaxation has settled once its forces are under 0.12 eV/Å and the next step promises under 0.03 eV, or once they are under 0.35 eV/Å and two steps have gained under 0.03 eV.", "check_against_measurements": {"summary": "This method failed its comparison with measurements on such contacts. Against 47 published barriers of cleanly laid contacts on III–V crystals, nearly all pure metals and two on an antimony-covered face, it was 0.30 eV off (root mean square), and 0.19 eV too low on average. The difference between two contacts on one crystal was 0.22 eV off, which is worse than the 0.17 eV of predicting none, though the difference between two semiconductors under one metal did beat that. These compounds, the ordered alloys and interface energies are unchecked. So these values are this method's, and aren't known to be a real contact's.", "properties": {}}, "notes": ["arsenic's chemical potential is against its layers as r²SCAN relaxed them, which lie much further apart than in grey arsenic", "every interface is clean and at 0 K; the search lets the outer 3 to 4 Å of each crystal mix, which for a reactive metal can take up most or all of the contact, as that may be only 11 Å thick", "the search is short and can miss the lowest arrangement, and the barriers have no image lowering or band bending", "the k-mesh is shifted to leave out the zone's centre, so states at a band's very edge aren't sampled; a negative barrier means that the Fermi level lies in the band, and its size is rough", "VASP supplied the band edges' small steps from the k-mesh to the true extrema, and the spin–orbit shift"], "caution": "Some of these results are doubtful; see the notes after them.", "electron_barrier_eV": -0.47, "hole_barrier_eV": 0.72, "hse06_band_gap_eV": 0.25, "interface_energy_J_per_m2": 0.93, "interface_energy_with_no_reservoir_J_per_m2": 0.98, "values_are": "means over the cells", "cells_without_a_result": 0, "barrier_standard_error_eV": 0.07, "barrier_standard_error_is": "from the 0.14 eV by which such a contact's cells usually scatter", "chemical_potentials_against_the_elements_eV": {"In": -0.39, "As": -0.39, "Mo": -0.09, "Ni": -0.02}, "cells": [{"contact_face": "(211)", "contact_strains_percent": [-1.2, -2.9], "area_angstrom2": 105.5, "formula": "As53In52Mo20Ni97", "electron_barrier_eV": -0.32, "hole_barrier_eV": 0.57, "interface_energy_J_per_m2": 0.96, "rough_electron_barriers_at_the_semiconductors_upper_and_lower_faces_from_the_field_in_its_middle_eV": [-0.11, -0.52], "k_mesh": [4, 2, 1], "largest_force_eV_per_angstrom": 0.059, "relaxation_settled": true, "thickest_mixed_layer_angstrom": 1.1, "contact_atoms": 117, "contact_atoms_over_3.6_angstrom_from_the_semiconductors": 63, "structure_from_the_learned_potential": {"lattice_angstrom": [[8.638, 0.0, 0.0], [0.0, 12.216, 0.0], [-3.272, -4.84, 39.861]], "species": ["Ni", "Ni", "Ni", "Ni", "Ni", "Ni", "Ni", "Ni", "Ni", "Ni", "Ni", "Ni", "Mo", "Mo", "Mo", "Mo", "Ni", "Ni", "Ni", "Ni", "Ni", "Ni", "Ni", "Ni", "Ni", "Ni", "Ni", "Ni", "Ni", "Ni", "Ni", "Ni", "In", "In", "In", "In", "As", "As", "As", "As", "Ni", "As", "As", "In", "As", "As", "In", "In", "In", "In", "As", "As", "In", "As", "In", "In", "As", "As", "In", "As", "In", "As", "As", "In", "In", "In", "As", "In", "As", "In", "As", "In", "As", "In", "As", "In", "As", "In", "As", "In", "As", "In", "As", "In", "As", "In", "As", "In", "As", "In", "As", "In", "As", "In", "As", "In", "As", "In", "As", "In", "As", "In", "As", "In", "As", "In", "As", "In", "As", "In", "As", "In", "As", "As", "In", "As", "As", "As", "In", "In", "In", "In", "In", "In", "As", "In", "As", "As", "As", "In", "In", "In", "Ni", "Ni", "In", "As", "As", "As", "As", "Ni", "As", "Ni", "Ni", "Ni", "Ni", "Ni", "Ni", "Ni", "Ni", "Ni", "Ni", "Ni", "Ni", "Ni", "Mo", "Mo", "Mo", "Mo", "Ni", "Ni", "Ni", "Ni", "Ni", "Ni", "Ni", "Ni", "Ni", "Ni", "Ni", "Ni", "Ni", "Ni", "Ni", "Ni", "Mo", "Mo", "Mo", "Mo", "Ni", "Ni", "Ni", "Ni", "Ni", "Ni", "Ni", "Ni", "Ni", "Ni", "Ni", "Ni", "Ni", "Ni", "Ni", "Ni", "Mo", "Mo", "Mo", "Mo", "Ni", "Ni", "Ni", "Ni", "Ni", "Ni", "Ni", "Ni", "Ni", "Ni", "Ni", "Ni", "Ni", "Ni", "Ni", "Ni", "Mo", "Mo", "Mo", "Mo", "Ni", "Ni", "Ni", "Ni"], "cartesian_positions_angstrom": [[1.252, 5.323, -17.954], [5.572, 5.317, -17.943], [7.701, 11.426, -17.929], [3.372, 11.439, -17.923], [6.989, 7.303, -17.544], [2.668, 7.321, -17.533], [4.798, 1.219, -17.503], [0.474, 1.222, -17.502], [4.119, 9.257, -17.134], [1.959, 3.153, -17.087], [6.285, 3.136, -17.072], [8.44, 9.249, -17.092], [3.432, 5.143, -16.726], [7.757, 5.132, -16.724], [1.211, 11.236, -16.702], [5.564, 11.212, -16.693], [0.564, 7.05, -16.314], [2.665, 0.968, -16.277], [4.886, 7.054, -16.281], [7.004, 0.924, -16.26], [6.339, 9.008, -16.007], [2.039, 9.044, -15.942], [8.493, 2.922, -15.8], [4.169, 2.96, -15.791], [1.289, 4.869, -15.392], [5.652, 4.904, -15.381], [3.398, 11.005, -15.38], [7.662, 10.892, -15.231], [4.746, 0.734, -15.1], [0.402, 0.667, -15.052], [2.616, 6.821, -15.017], [7.007, 6.907, -15.01], [4.149, 8.674, -14.387], [6.368, 2.539, -14.28], [2.027, 2.518, -14.28], [0.267, 8.48, -14.197], [3.607, 4.845, -14.153], [7.911, 4.888, -14.141], [1.388, 11.002, -14.097], [5.568, 11.111, -13.994], [6.529, 9.071, -13.631], [2.026, 7.62, -12.097], [6.38, 7.587, -11.935], [0.158, 0.112, -11.906], [2.308, 1.634, -11.803], [6.652, 1.667, -11.796], [4.494, 0.168, -11.761], [4.184, 6.076, -11.74], [8.544, 6.044, -11.664], [2.11, 9.137, -9.862], [8.616, 10.684, -9.835], [4.283, 10.663, -9.788], [6.447, 9.17, -9.784], [4.357, 4.572, -9.613], [2.225, 3.059, -9.595], [6.532, 3.083, -9.587], [0.058, 4.542, -9.563], [2.179, 7.695, -7.619], [8.625, 12.164, -7.591], [6.497, 7.679, -7.588], [4.299, 12.164, -7.574], [6.463, 1.469, -7.532], [2.149, 1.47, -7.527], [4.333, 6.174, -7.5], [0.026, 6.182, -7.486], [2.16, 3.054, -5.399], [0.0, 10.689, -5.399], [2.16, 9.162, -5.399], [0.0, 4.581, -5.399], [6.478, 3.054, -5.399], [4.319, 10.689, -5.399], [6.478, 9.162, -5.399], [4.319, 4.581, -5.399], [4.319, 6.108, -3.239], [2.16, 1.527, -3.239], [4.319, 12.216, -3.239], [2.16, 7.635, -3.239], [0.0, 6.108, -3.239], [6.478, 1.527, -3.239], [0.0, 12.216, -3.239], [6.478, 7.635, -3.239], [6.478, 9.162, -1.08], [4.319, 4.581, -1.08], [6.478, 3.054, -1.08], [4.319, 10.689, -1.08], [2.16, 9.162, -1.08], [0.0, 4.581, -1.08], [2.16, 3.054, -1.08], [0.0, 10.689, -1.08], [0.0, 0.0, 1.08], [6.478, 7.635, 1.08], [0.0, 6.108, 1.08], [6.478, 1.527, 1.08], [4.319, 0.0, 1.08], [2.16, 7.635, 1.08], [4.319, 6.108, 1.08], [2.16, 1.527, 1.08], [2.16, 3.054, 3.239], [0.0, 10.689, 3.239], [2.16, 9.162, 3.239], [0.0, 4.581, 3.239], [6.478, 3.054, 3.239], [4.319, 10.689, 3.239], [6.478, 9.162, 3.239], [4.319, 4.581, 3.239], [4.319, 6.108, 5.399], [2.16, 1.527, 5.399], [4.319, 0.0, 5.399], [2.16, 7.635, 5.399], [0.0, 6.108, 5.399], [6.478, 1.527, 5.399], [0.0, 0.0, 5.399], [6.478, 7.635, 5.399], [4.304, 10.574, 7.45], [6.483, 3.112, 7.531], [8.565, 10.608, 7.535], [0.033, 4.589, 7.556], [4.33, 4.631, 7.56], [2.11, 9.153, 7.561], [2.212, 3.045, 7.601], [6.423, 9.021, 7.672], [0.05, 0.33, 9.254], [4.46, 11.954, 9.65], [4.248, 6.232, 9.668], [6.426, 1.551, 9.694], [8.454, 6.101, 9.738], [1.991, 7.69, 9.78], [2.345, 1.449, 9.799], [6.368, 7.783, 10.08], [3.094, 4.424, 11.532], [7.874, 4.022, 11.63], [5.374, 10.13, 11.683], [6.413, 1.986, 11.944], [2.216, 2.073, 12.021], [1.913, 8.614, 12.283], [7.247, 0.049, 12.896], [2.528, 12.073, 12.909], [5.061, 6.236, 12.946], [0.649, 6.158, 12.976], [6.429, 8.169, 13.001], [4.389, 2.149, 13.032], [8.631, 2.038, 13.17], [7.864, 10.099, 13.458], [5.762, 4.025, 13.469], [1.41, 3.976, 13.508], [3.547, 10.117, 13.545], [4.942, 12.143, 13.864], [2.826, 6.012, 13.924], [7.177, 5.968, 13.982], [0.602, 12.077, 14.085], [8.617, 7.97, 14.275], [4.253, 7.962, 14.322], [6.463, 1.83, 14.403], [2.118, 1.812, 14.409], [5.74, 9.881, 14.745], [7.897, 3.766, 14.813], [3.54, 3.816, 14.832], [1.401, 9.88, 14.827], [5.022, 5.76, 15.244], [7.142, 11.856, 15.257], [2.876, 11.856, 15.268], [0.729, 5.755, 15.271], [6.49, 7.712, 15.584], [4.326, 1.606, 15.629], [2.167, 7.71, 15.626], [8.635, 1.589, 15.686], [7.905, 9.677, 16.039], [5.748, 3.578, 16.054], [3.596, 9.672, 16.046], [1.426, 3.567, 16.072], [5.03, 11.633, 16.455], [7.197, 5.528, 16.476], [0.72, 11.614, 16.506], [2.879, 5.54, 16.485], [4.331, 7.498, 16.889], [6.484, 1.381, 16.922], [8.646, 7.495, 16.882], [2.175, 1.374, 16.923], [5.791, 9.461, 17.274], [7.943, 3.356, 17.308], [1.473, 9.453, 17.309], [3.63, 3.355, 17.303], [7.237, 11.398, 17.724], [0.758, 5.3, 17.728], [2.928, 11.394, 17.73], [5.079, 5.301, 17.721], [2.184, 7.286, 18.164], [4.349, 1.172, 18.153], [6.503, 7.292, 18.141], [8.67, 1.17, 18.167], [3.639, 9.227, 18.569], [5.796, 3.128, 18.567], [7.955, 9.232, 18.565], [1.479, 3.123, 18.571], [2.93, 5.093, 18.981], [5.098, 11.189, 18.978], [7.247, 5.098, 18.984], [0.778, 11.188, 19.002], [4.384, 7.056, 19.411], [6.555, 0.944, 19.413], [0.062, 7.06, 19.406], [2.238, 0.939, 19.416], [5.833, 9.006, 19.809], [8.001, 2.899, 19.809], [1.517, 9.002, 19.821], [3.684, 2.893, 19.801], [0.783, 4.885, 20.253], [2.955, 10.98, 20.27], [5.106, 4.884, 20.256], [7.269, 10.986, 20.264], [2.224, 6.831, 20.672], [4.408, 0.715, 20.644], [6.545, 6.841, 20.655], [0.088, 0.72, 20.649], [1.543, 2.683, 21.073], [3.684, 8.791, 21.094], [5.861, 2.69, 21.067], [8.003, 8.797, 21.086], [2.992, 4.653, 21.468], [5.154, 10.756, 21.513], [7.302, 4.663, 21.485], [0.837, 10.757, 21.525]]}, "structure_relaxed_in_r2scan": {"lattice_angstrom": [[8.638, 0.0, 0.0], [0.0, 12.216, 0.0], [-3.27, -4.848, 39.879]], "species": ["Ni", "Ni", "Ni", "Ni", "Ni", "Ni", "Ni", "Ni", "Ni", "Ni", "Ni", "Ni", "Mo", "Mo", "Mo", "Mo", "Ni", "Ni", "Ni", "Ni", "Ni", "Ni", "Ni", "Ni", "Ni", "Ni", "Ni", "Ni", "Ni", "Ni", "Ni", "Ni", "In", "In", "In", "In", "As", "As", "As", "As", "Ni", "As", "As", "In", "As", "As", "In", "In", "In", "In", "As", "As", "In", "As", "In", "In", "As", "As", "In", "As", "In", "As", "As", "In", "In", "In", "As", "In", "As", "In", "As", "In", "As", "In", "As", "In", "As", "In", "As", "In", "As", "In", "As", "In", "As", "In", "As", "In", "As", "In", "As", "In", "As", "In", "As", "In", "As", "In", "As", "In", "As", "In", "As", "In", "As", "In", "As", "In", "As", "In", "As", "In", "As", "As", "In", "As", "As", "As", "In", "In", "In", "In", "In", "In", "As", "In", "As", "As", "As", "In", "In", "In", "Ni", "Ni", "In", "As", "As", "As", "As", "Ni", "As", "Ni", "Ni", "Ni", "Ni", "Ni", "Ni", "Ni", "Ni", "Ni", "Ni", "Ni", "Ni", "Ni", "Mo", "Mo", "Mo", "Mo", "Ni", "Ni", "Ni", "Ni", "Ni", "Ni", "Ni", "Ni", "Ni", "Ni", "Ni", "Ni", "Ni", "Ni", "Ni", "Ni", "Mo", "Mo", "Mo", "Mo", "Ni", "Ni", "Ni", "Ni", "Ni", "Ni", "Ni", "Ni", "Ni", "Ni", "Ni", "Ni", "Ni", "Ni", "Ni", "Ni", "Mo", "Mo", "Mo", "Mo", "Ni", "Ni", "Ni", "Ni", "Ni", "Ni", "Ni", "Ni", "Ni", "Ni", "Ni", "Ni", "Ni", "Ni", "Ni", "Ni", "Mo", "Mo", "Mo", "Mo", "Ni", "Ni", "Ni", "Ni"], "cartesian_positions_angstrom": [[1.253, 5.334, -17.939], [5.573, 5.328, -17.925], [7.696, 11.438, -17.908], [3.365, 11.449, -17.904], [6.986, 7.328, -17.522], [2.668, 7.342, -17.513], [4.797, 1.239, -17.484], [0.474, 1.244, -17.471], [4.13, 9.262, -17.13], [1.972, 3.159, -17.092], [6.302, 3.14, -17.079], [8.442, 9.261, -17.092], [3.431, 5.155, -16.739], [7.757, 5.146, -16.737], [1.206, 11.244, -16.712], [5.557, 11.218, -16.704], [0.573, 7.063, -16.304], [2.671, 0.983, -16.27], [4.888, 7.066, -16.266], [7.012, 0.937, -16.248], [6.344, 9.032, -15.954], [2.038, 9.059, -15.936], [8.498, 2.936, -15.775], [4.176, 2.966, -15.779], [1.293, 4.892, -15.394], [5.644, 4.913, -15.389], [3.386, 11.039, -15.377], [7.659, 10.947, -15.214], [4.757, 0.743, -15.094], [0.424, 0.693, -15.034], [2.637, 6.829, -14.999], [7.025, 6.888, -15.02], [4.121, 8.708, -14.383], [6.361, 2.548, -14.29], [2.037, 2.539, -14.288], [0.182, 8.553, -14.254], [3.595, 4.839, -14.156], [7.893, 4.859, -14.14], [1.379, 10.987, -14.088], [5.543, 11.097, -13.992], [6.473, 9.065, -13.552], [2.057, 7.586, -12.163], [6.389, 7.509, -11.93], [0.124, 0.091, -11.968], [2.28, 1.618, -11.814], [6.621, 1.669, -11.8], [4.484, 0.144, -11.778], [4.186, 6.013, -11.758], [8.577, 5.994, -11.729], [2.1, 9.113, -9.918], [8.606, 10.68, -9.853], [4.277, 10.648, -9.784], [6.445, 9.139, -9.82], [4.359, 4.554, -9.596], [2.221, 3.039, -9.607], [6.54, 3.077, -9.592], [0.068, 4.546, -9.57], [2.177, 7.703, -7.626], [8.632, 12.147, -7.612], [6.496, 7.679, -7.586], [4.306, 12.156, -7.586], [6.473, 1.463, -7.527], [2.152, 1.462, -7.52], [4.329, 6.172, -7.51], [0.032, 6.179, -7.5], [2.16, 3.054, -5.399], [0.0, 10.689, -5.399], [2.16, 9.162, -5.399], [0.0, 4.581, -5.399], [6.478, 3.054, -5.399], [4.319, 10.689, -5.399], [6.478, 9.162, -5.399], [4.319, 4.581, -5.399], [4.319, 6.108, -3.239], [2.16, 1.527, -3.239], [4.319, 12.216, -3.239], [2.16, 7.635, -3.239], [0.0, 6.108, -3.239], [6.478, 1.527, -3.239], [0.0, 12.216, -3.239], [6.478, 7.635, -3.239], [6.478, 9.162, -1.08], [4.319, 4.581, -1.08], [6.478, 3.054, -1.08], [4.319, 10.689, -1.08], [2.16, 9.162, -1.08], [0.0, 4.581, -1.08], [2.16, 3.054, -1.08], [0.0, 10.689, -1.08], [0.0, 0.0, 1.08], [6.478, 7.635, 1.08], [0.0, 6.108, 1.08], [6.478, 1.527, 1.08], [4.319, 0.0, 1.08], [2.16, 7.635, 1.08], [4.319, 6.108, 1.08], [2.16, 1.527, 1.08], [2.16, 3.054, 3.239], [0.0, 10.689, 3.239], [2.16, 9.162, 3.239], [0.0, 4.581, 3.239], [6.478, 3.054, 3.239], [4.319, 10.689, 3.239], [6.478, 9.162, 3.239], [4.319, 4.581, 3.239], [4.319, 6.108, 5.399], [2.16, 1.527, 5.399], [4.319, 0.0, 5.399], [2.16, 7.635, 5.399], [0.0, 6.108, 5.399], [6.478, 1.527, 5.399], [0.0, 0.0, 5.399], [6.478, 7.635, 5.399], [4.293, 10.581, 7.428], [6.484, 3.111, 7.539], [8.558, 10.629, 7.526], [0.031, 4.589, 7.544], [4.316, 4.619, 7.55], [2.098, 9.159, 7.575], [2.203, 3.023, 7.62], [6.416, 9.039, 7.646], [0.041, 0.346, 9.283], [4.488, 11.93, 9.653], [4.221, 6.235, 9.662], [6.409, 1.56, 9.692], [8.399, 6.075, 9.753], [1.948, 7.666, 9.771], [2.371, 1.412, 9.792], [6.337, 7.803, 10.001], [3.104, 4.417, 11.527], [7.854, 4.019, 11.647], [5.431, 10.106, 11.657], [6.388, 1.966, 11.954], [2.238, 2.054, 12.006], [1.9, 8.625, 12.268], [7.256, 0.05, 12.936], [2.555, 12.052, 12.926], [5.046, 6.227, 12.947], [0.648, 6.154, 12.989], [6.422, 8.181, 13.064], [4.383, 2.142, 13.076], [8.632, 2.051, 13.169], [7.879, 10.108, 13.473], [5.762, 4.024, 13.495], [1.42, 3.979, 13.5], [3.569, 10.097, 13.528], [4.945, 12.15, 13.84], [2.825, 6.026, 13.93], [7.166, 5.982, 14.0], [0.622, 12.091, 14.102], [8.624, 7.971, 14.292], [4.27, 7.96, 14.346], [6.48, 1.835, 14.424], [2.12, 1.828, 14.415], [5.741, 9.889, 14.761], [7.913, 3.77, 14.804], [3.53, 3.836, 14.848], [1.418, 9.877, 14.813], [5.015, 5.757, 15.257], [7.151, 11.844, 15.285], [2.899, 11.846, 15.274], [0.725, 5.751, 15.288], [6.484, 7.713, 15.612], [4.325, 1.612, 15.632], [2.164, 7.709, 15.631], [8.636, 1.595, 15.701], [7.928, 9.68, 16.043], [5.76, 3.587, 16.06], [3.612, 9.673, 16.049], [1.431, 3.571, 16.091], [5.036, 11.65, 16.475], [7.2, 5.534, 16.494], [0.73, 11.617, 16.521], [2.879, 5.548, 16.504], [4.331, 7.509, 16.917], [6.488, 1.39, 16.94], [8.644, 7.501, 16.903], [2.18, 1.375, 16.932], [5.795, 9.464, 17.277], [7.94, 3.356, 17.316], [1.476, 9.447, 17.304], [3.63, 3.35, 17.304], [7.241, 11.411, 17.745], [0.754, 5.306, 17.748], [2.932, 11.397, 17.74], [5.073, 5.306, 17.734], [2.19, 7.287, 18.176], [4.355, 1.176, 18.168], [6.509, 7.295, 18.157], [8.679, 1.171, 18.181], [3.646, 9.24, 18.595], [5.799, 3.14, 18.589], [7.96, 9.246, 18.586], [1.483, 3.132, 18.595], [2.932, 5.097, 19.0], [5.102, 11.198, 18.99], [7.25, 5.104, 18.998], [0.786, 11.193, 19.008], [4.389, 7.053, 19.424], [6.558, 0.946, 19.426], [0.066, 7.059, 19.42], [2.244, 0.934, 19.428], [5.835, 9.019, 19.829], [7.999, 2.909, 19.83], [1.519, 9.009, 19.838], [3.681, 2.903, 19.822], [0.788, 4.887, 20.278], [2.963, 10.987, 20.287], [5.112, 4.891, 20.28], [7.28, 10.995, 20.281], [2.229, 6.843, 20.7], [4.415, 0.73, 20.673], [6.547, 6.859, 20.683], [0.094, 0.732, 20.677], [1.55, 2.685, 21.086], [3.693, 8.791, 21.104], [5.862, 2.694, 21.08], [8.011, 8.803, 21.092], [2.997, 4.653, 21.496], [5.164, 10.757, 21.53], [7.303, 4.665, 21.507], [0.847, 10.758, 21.54]]}}, {"contact_face": "(121)", "contact_strains_percent": [-1.2, -2.9], "area_angstrom2": 105.5, "formula": "As49In48Mo28Ni112", "electron_barrier_eV": -0.65, "hole_barrier_eV": 0.9, "interface_energy_J_per_m2": 1.14, "k_mesh": [4, 2, 1], "largest_force_eV_per_angstrom": 0.056, "relaxation_settled": true, "thickest_mixed_layer_angstrom": 0.0, "contact_atoms": 140, "contact_atoms_over_3.6_angstrom_from_the_semiconductors": 100, "structure_from_the_learned_potential": {"lattice_angstrom": [[8.638, 0.0, 0.0], [0.0, 12.216, 0.0], [-1.668, 5.551, 40.754]], "species": ["Ni", "Ni", "Ni", "Mo", "Mo", "Ni", "Ni", "Ni", "Ni", "Mo", "Ni", "Ni", "Mo", "Ni", "Ni", "Ni", "Ni", "Ni", "Ni", "Ni", "Ni", "Ni", "Ni", "Ni", "Ni", "Mo", "Ni", "Ni", "Ni", "Ni", "Ni", "Ni", "Ni", "Ni", "Mo", "Mo", "Mo", "Ni", "Ni", "Ni", "As", "As", "As", "As", "As", "In", "In", "In", "In", "In", "In", "As", "As", "As", "In", "As", "In", "As", "As", "As", "In", "In", "In", "As", "In", "In", "As", "In", "As", "In", "As", "In", "As", "In", "As", "In", "As", "In", "As", "In", "As", "In", "As", "In", "As", "In", "As", "In", "As", "In", "As", "In", "As", "In", "As", "In", "As", "In", "As", "In", "As", "In", "As", "In", "As", "In", "As", "In", "As", "In", "As", "In", "As", "In", "In", "In", "In", "As", "As", "As", "As", "As", "As", "As", "As", "In", "In", "In", "In", "In", "In", "In", "In", "As", "As", "As", "As", "Ni", "Ni", "Mo", "Mo", "Ni", "Ni", "Ni", "Ni", "Mo", "Mo", "Ni", "Ni", "Ni", "Ni", "Ni", "Ni", "Ni", "Ni", "Ni", "Ni", "Ni", "Ni", "Ni", "Ni", "Ni", "Ni", "Ni", "Ni", "Mo", "Mo", "Ni", "Ni", "Ni", "Ni", "Ni", "Ni", "Mo", "Mo", "Ni", "Ni", "Ni", "Ni", "Ni", "Ni", "Ni", "Ni", "Ni", "Ni", "Mo", "Mo", "Mo", "Mo", "Ni", "Ni", "Ni", "Ni", "Ni", "Ni", "Ni", "Ni", "Ni", "Ni", "Ni", "Ni", "Ni", "Ni", "Ni", "Ni", "Mo", "Mo", "Mo", "Mo", "Ni", "Ni", "Ni", "Ni", "Ni", "Ni", "Ni", "Ni", "Ni", "Ni", "Ni", "Ni", "Ni", "Ni", "Ni", "Ni", "Mo", "Mo", "Mo", "Mo", "Ni", "Ni", "Ni", "Ni", "Ni", "Ni", "Ni", "Ni"], "cartesian_positions_angstrom": [[8.627, 4.163, -16.303], [4.31, 4.154, -16.302], [2.156, 10.262, -16.286], [2.156, 0.511, -16.3], [6.481, 0.501, -16.277], [4.322, 11.499, -16.283], [6.482, 10.268, -16.249], [2.176, 5.398, -16.27], [6.495, 5.398, -16.268], [4.31, 6.619, -16.246], [8.642, 11.507, -16.268], [8.642, 9.059, -16.257], [8.629, 6.614, -16.244], [4.323, 9.067, -16.237], [6.474, 2.974, -16.247], [4.303, 1.714, -16.257], [2.162, 2.973, -16.222], [8.637, 1.75, -16.229], [6.47, 7.853, -16.21], [2.15, 7.85, -16.203], [5.122, 5.364, -14.284], [0.768, 10.235, -14.286], [0.816, 5.361, -14.274], [2.894, 11.499, -14.266], [5.091, 10.258, -14.243], [5.039, 2.957, -14.216], [0.759, 0.492, -14.195], [7.297, 4.204, -14.194], [5.05, 0.46, -14.18], [2.956, 4.169, -14.19], [7.277, 11.479, -14.166], [7.217, 6.582, -14.166], [2.898, 6.568, -14.163], [7.268, 1.716, -14.164], [7.236, 9.056, -14.155], [0.785, 2.97, -14.161], [2.909, 9.076, -14.142], [2.972, 1.726, -14.125], [5.058, 7.836, -14.096], [0.748, 7.823, -14.074], [6.456, 0.434, -12.34], [6.632, 3.058, -12.295], [1.734, 1.68, -12.182], [6.382, 7.761, -12.077], [2.128, 7.787, -12.057], [4.012, 11.22, -12.067], [0.404, 11.33, -12.05], [4.146, 5.862, -12.013], [8.538, 5.963, -12.003], [2.104, 3.04, -9.817], [6.49, 9.101, -9.729], [4.243, 4.617, -9.719], [0.078, 4.743, -9.683], [0.056, 10.547, -9.619], [2.183, 9.004, -9.618], [4.298, 10.574, -9.593], [6.522, 3.306, -9.58], [6.492, 1.538, -7.634], [2.152, 1.557, -7.629], [6.468, 7.614, -7.565], [0.022, 0.015, -7.539], [4.305, 0.043, -7.525], [4.327, 6.094, -7.515], [2.179, 7.566, -7.476], [8.636, 6.152, -7.468], [2.16, 3.054, -5.399], [0.0, 10.689, -5.399], [2.16, 9.162, -5.399], [0.0, 4.581, -5.399], [6.478, 3.054, -5.399], [4.319, 10.689, -5.399], [6.478, 9.162, -5.399], [4.319, 4.581, -5.399], [4.319, 6.108, -3.239], [2.16, 1.527, -3.239], [4.319, 12.216, -3.239], [2.16, 7.635, -3.239], [0.0, 6.108, -3.239], [6.478, 1.527, -3.239], [0.0, 12.216, -3.239], [6.478, 7.635, -3.239], [6.478, 9.162, -1.08], [4.319, 4.581, -1.08], [6.478, 3.054, -1.08], [4.319, 10.689, -1.08], [2.16, 9.162, -1.08], [0.0, 4.581, -1.08], [2.16, 3.054, -1.08], [0.0, 10.689, -1.08], [0.0, 0.0, 1.08], [6.478, 7.635, 1.08], [0.0, 6.108, 1.08], [6.478, 1.527, 1.08], [4.319, 0.0, 1.08], [2.16, 7.635, 1.08], [4.319, 6.108, 1.08], [2.16, 1.527, 1.08], [2.16, 3.054, 3.239], [0.0, 10.689, 3.239], [2.16, 9.162, 3.239], [0.0, 4.581, 3.239], [6.478, 3.054, 3.239], [4.319, 10.689, 3.239], [6.478, 9.162, 3.239], [4.319, 4.581, 3.239], [4.319, 6.108, 5.399], [2.16, 1.527, 5.399], [4.319, 0.0, 5.399], [2.16, 7.635, 5.399], [0.0, 6.108, 5.399], [6.478, 1.527, 5.399], [0.0, 0.0, 5.399], [6.478, 7.635, 5.399], [2.162, 3.099, 7.492], [6.481, 3.099, 7.492], [2.145, 9.183, 7.507], [6.464, 9.183, 7.507], [4.311, 10.68, 7.579], [8.63, 10.68, 7.579], [8.636, 4.596, 7.597], [4.317, 4.596, 7.598], [2.212, 1.502, 9.614], [6.53, 1.502, 9.614], [2.095, 7.623, 9.666], [6.414, 7.623, 9.666], [4.37, 12.197, 9.717], [0.051, 12.197, 9.717], [8.572, 6.098, 9.755], [4.253, 6.098, 9.755], [6.664, 2.543, 11.967], [2.347, 2.54, 11.967], [6.271, 8.798, 11.961], [1.952, 8.798, 11.961], [4.373, 10.906, 12.095], [0.054, 10.906, 12.095], [4.165, 4.816, 12.145], [8.483, 4.818, 12.146], [3.142, 11.047, 14.059], [7.461, 11.047, 14.059], [0.997, 0.083, 14.072], [5.316, 0.083, 14.072], [3.188, 3.704, 14.074], [7.507, 3.704, 14.074], [5.366, 7.364, 14.062], [1.047, 7.365, 14.061], [3.194, 6.206, 14.078], [7.512, 6.206, 14.079], [1.088, 4.938, 14.077], [5.407, 4.938, 14.077], [7.48, 1.25, 14.107], [3.162, 1.25, 14.108], [1.018, 9.815, 14.107], [5.337, 9.814, 14.107], [7.574, 8.618, 14.119], [3.255, 8.617, 14.118], [1.02, 2.501, 14.139], [5.339, 2.501, 14.14], [1.787, 11.055, 16.115], [8.257, 12.227, 16.141], [3.938, 12.227, 16.142], [6.106, 11.055, 16.114], [3.955, 4.944, 16.121], [8.274, 4.943, 16.121], [1.786, 3.703, 16.149], [6.105, 3.703, 16.15], [6.112, 8.587, 16.144], [1.793, 8.588, 16.144], [1.787, 6.116, 16.152], [6.106, 6.116, 16.154], [3.968, 7.355, 16.174], [8.287, 7.355, 16.174], [8.264, 9.813, 16.163], [3.945, 9.812, 16.164], [8.244, 2.476, 16.179], [3.925, 2.476, 16.181], [6.096, 1.254, 16.212], [1.777, 1.254, 16.212], [6.859, 0.022, 18.228], [2.541, 0.022, 18.23], [0.385, 6.13, 18.225], [4.705, 6.13, 18.227], [0.386, 1.25, 18.252], [4.705, 1.25, 18.254], [2.557, 7.36, 18.23], [6.876, 7.36, 18.232], [6.869, 4.905, 18.243], [2.551, 4.905, 18.24], [0.388, 11.015, 18.249], [4.707, 11.014, 18.248], [6.848, 2.451, 18.267], [2.53, 2.451, 18.267], [0.381, 8.559, 18.242], [4.7, 8.558, 18.243], [0.39, 3.681, 18.241], [4.71, 3.682, 18.244], [2.55, 9.79, 18.235], [6.869, 9.79, 18.234], [5.449, 2.443, 20.329], [1.129, 2.442, 20.323], [7.616, 8.554, 20.311], [3.297, 8.552, 20.312], [7.628, 3.672, 20.322], [3.312, 3.673, 20.322], [1.155, 9.782, 20.314], [5.474, 9.781, 20.312], [5.46, 7.324, 20.323], [1.14, 7.326, 20.318], [7.609, 1.214, 20.34], [3.292, 1.216, 20.343], [5.453, 4.871, 20.329], [1.132, 4.869, 20.318], [7.61, 10.979, 20.326], [3.29, 10.979, 20.325], [7.624, 6.102, 20.333], [3.307, 6.101, 20.33], [1.141, 12.209, 20.344], [5.459, 12.208, 20.343], [4.055, 4.867, 22.4], [8.371, 4.868, 22.389], [6.212, 10.978, 22.391], [1.894, 10.976, 22.394], [6.226, 6.102, 22.414], [1.906, 6.094, 22.39], [8.384, 12.21, 22.424], [4.064, 12.209, 22.423], [4.059, 9.75, 22.393], [8.379, 9.751, 22.398], [6.217, 3.639, 22.408], [1.899, 3.634, 22.393], [4.044, 7.295, 22.423], [8.359, 7.304, 22.416], [6.198, 1.186, 22.434], [1.879, 1.188, 22.439], [6.215, 8.521, 22.419], [1.895, 8.516, 22.419], [8.376, 2.41, 22.427], [4.057, 2.413, 22.439]]}, "structure_relaxed_in_r2scan": {"lattice_angstrom": [[8.638, 0.0, 0.0], [0.0, 12.216, 0.0], [-1.681, 5.559, 40.766]], "species": ["Ni", "Ni", "Ni", "Mo", "Mo", "Ni", "Ni", "Ni", "Ni", "Mo", "Ni", "Ni", "Mo", "Ni", "Ni", "Ni", "Ni", "Ni", "Ni", "Ni", "Ni", "Ni", "Ni", "Ni", "Ni", "Mo", "Ni", "Ni", "Ni", "Ni", "Ni", "Ni", "Ni", "Ni", "Mo", "Mo", "Mo", "Ni", "Ni", "Ni", "As", "As", "As", "As", "As", "In", "In", "In", "In", "In", "In", "As", "As", "As", "In", "As", "In", "As", "As", "As", "In", "In", "In", "As", "In", "In", "As", "In", "As", "In", "As", "In", "As", "In", "As", "In", "As", "In", "As", "In", "As", "In", "As", "In", "As", "In", "As", "In", "As", "In", "As", "In", "As", "In", "As", "In", "As", "In", "As", "In", "As", "In", "As", "In", "As", "In", "As", "In", "As", "In", "As", "In", "As", "In", "In", "In", "In", "As", "As", "As", "As", "As", "As", "As", "As", "In", "In", "In", "In", "In", "In", "In", "In", "As", "As", "As", "As", "Ni", "Ni", "Mo", "Mo", "Ni", "Ni", "Ni", "Ni", "Mo", "Mo", "Ni", "Ni", "Ni", "Ni", "Ni", "Ni", "Ni", "Ni", "Ni", "Ni", "Ni", "Ni", "Ni", "Ni", "Ni", "Ni", "Ni", "Ni", "Mo", "Mo", "Ni", "Ni", "Ni", "Ni", "Ni", "Ni", "Mo", "Mo", "Ni", "Ni", "Ni", "Ni", "Ni", "Ni", "Ni", "Ni", "Ni", "Ni", "Mo", "Mo", "Mo", "Mo", "Ni", "Ni", "Ni", "Ni", "Ni", "Ni", "Ni", "Ni", "Ni", "Ni", "Ni", "Ni", "Ni", "Ni", "Ni", "Ni", "Mo", "Mo", "Mo", "Mo", "Ni", "Ni", "Ni", "Ni", "Ni", "Ni", "Ni", "Ni", "Ni", "Ni", "Ni", "Ni", "Ni", "Ni", "Ni", "Ni", "Mo", "Mo", "Mo", "Mo", "Ni", "Ni", "Ni", "Ni", "Ni", "Ni", "Ni", "Ni"], "cartesian_positions_angstrom": [[8.626, 4.164, -16.304], [4.306, 4.153, -16.317], [2.154, 10.257, -16.305], [2.164, 0.512, -16.318], [6.483, 0.513, -16.289], [4.32, 11.498, -16.297], [6.481, 10.272, -16.253], [2.176, 5.4, -16.284], [6.492, 5.397, -16.282], [4.32, 6.623, -16.262], [8.639, 11.506, -16.279], [8.64, 9.058, -16.242], [8.64, 6.613, -16.265], [4.326, 9.071, -16.226], [6.472, 2.973, -16.226], [4.312, 1.716, -16.264], [2.162, 2.973, -16.212], [8.65, 1.752, -16.213], [6.486, 7.852, -16.179], [2.163, 7.846, -16.171], [5.125, 5.363, -14.306], [0.764, 10.235, -14.285], [0.825, 5.358, -14.29], [2.892, 11.48, -14.302], [5.084, 10.264, -14.213], [5.02, 2.956, -14.201], [0.766, 0.495, -14.228], [7.302, 4.199, -14.166], [5.05, 0.47, -14.187], [2.96, 4.176, -14.191], [7.272, 11.476, -14.177], [7.222, 6.569, -14.166], [2.895, 6.556, -14.158], [7.262, 1.714, -14.156], [7.238, 9.065, -14.139], [0.785, 2.981, -14.149], [2.919, 9.084, -14.134], [2.962, 1.719, -14.137], [5.058, 7.829, -14.103], [0.745, 7.819, -14.073], [6.431, 0.413, -12.342], [6.593, 3.068, -12.289], [1.739, 1.653, -12.172], [6.374, 7.728, -12.082], [2.127, 7.785, -12.057], [3.932, 11.319, -12.076], [0.406, 11.332, -12.076], [4.145, 5.818, -12.041], [8.55, 5.907, -12.033], [2.134, 3.009, -9.853], [6.468, 9.113, -9.792], [4.26, 4.609, -9.709], [0.104, 4.728, -9.676], [0.041, 10.558, -9.624], [2.165, 9.001, -9.649], [4.276, 10.589, -9.607], [6.548, 3.298, -9.612], [6.494, 1.546, -7.618], [2.157, 1.561, -7.605], [6.466, 7.642, -7.569], [0.024, 0.014, -7.566], [4.308, 0.036, -7.553], [4.328, 6.101, -7.54], [2.177, 7.579, -7.469], [8.631, 6.158, -7.494], [2.16, 3.054, -5.399], [0.0, 10.689, -5.399], [2.16, 9.162, -5.399], [0.0, 4.581, -5.399], [6.478, 3.054, -5.399], [4.319, 10.689, -5.399], [6.478, 9.162, -5.399], [4.319, 4.581, -5.399], [4.319, 6.108, -3.239], [2.16, 1.527, -3.239], [4.319, 12.216, -3.239], [2.16, 7.635, -3.239], [0.0, 6.108, -3.239], [6.478, 1.527, -3.239], [0.0, 12.216, -3.239], [6.478, 7.635, -3.239], [6.478, 9.162, -1.08], [4.319, 4.581, -1.08], [6.478, 3.054, -1.08], [4.319, 10.689, -1.08], [2.16, 9.162, -1.08], [0.0, 4.581, -1.08], [2.16, 3.054, -1.08], [0.0, 10.689, -1.08], [0.0, 0.0, 1.08], [6.478, 7.635, 1.08], [0.0, 6.108, 1.08], [6.478, 1.527, 1.08], [4.319, 0.0, 1.08], [2.16, 7.635, 1.08], [4.319, 6.108, 1.08], [2.16, 1.527, 1.08], [2.16, 3.054, 3.239], [0.0, 10.689, 3.239], [2.16, 9.162, 3.239], [0.0, 4.581, 3.239], [6.478, 3.054, 3.239], [4.319, 10.689, 3.239], [6.478, 9.162, 3.239], [4.319, 4.581, 3.239], [4.319, 6.108, 5.399], [2.16, 1.527, 5.399], [4.319, 0.0, 5.399], [2.16, 7.635, 5.399], [0.0, 6.108, 5.399], [6.478, 1.527, 5.399], [0.0, 0.0, 5.399], [6.478, 7.635, 5.399], [2.164, 3.097, 7.521], [6.483, 3.097, 7.522], [2.141, 9.19, 7.527], [6.46, 9.19, 7.527], [4.307, 10.697, 7.567], [8.626, 10.697, 7.567], [8.637, 4.61, 7.586], [4.318, 4.61, 7.586], [2.189, 1.508, 9.626], [6.508, 1.509, 9.627], [2.11, 7.637, 9.657], [6.429, 7.636, 9.657], [4.347, 12.198, 9.752], [0.027, 12.198, 9.752], [8.59, 6.105, 9.791], [4.27, 6.105, 9.791], [6.635, 2.594, 11.978], [2.317, 2.591, 11.978], [6.286, 8.76, 11.99], [1.968, 8.761, 11.989], [4.394, 10.912, 12.102], [0.075, 10.914, 12.102], [4.196, 4.782, 12.119], [8.514, 4.782, 12.118], [3.156, 11.039, 14.056], [7.474, 11.038, 14.055], [1.02, 0.081, 14.064], [5.339, 0.08, 14.064], [3.222, 3.691, 14.097], [7.541, 3.691, 14.097], [5.378, 7.352, 14.086], [1.059, 7.352, 14.085], [3.202, 6.182, 14.053], [7.522, 6.181, 14.054], [1.092, 4.924, 14.074], [5.412, 4.924, 14.075], [7.5, 1.25, 14.094], [3.181, 1.251, 14.097], [1.022, 9.788, 14.11], [5.341, 9.788, 14.111], [7.574, 8.591, 14.128], [3.255, 8.591, 14.128], [1.044, 2.474, 14.156], [5.363, 2.474, 14.157], [1.786, 11.049, 16.109], [8.255, 12.225, 16.12], [3.937, 12.225, 16.122], [6.104, 11.049, 16.11], [3.959, 4.936, 16.12], [8.277, 4.936, 16.12], [1.791, 3.704, 16.167], [6.11, 3.705, 16.169], [6.101, 8.582, 16.172], [1.782, 8.582, 16.171], [1.788, 6.118, 16.14], [6.107, 6.118, 16.141], [3.951, 7.347, 16.16], [8.269, 7.348, 16.159], [8.261, 9.807, 16.166], [3.941, 9.806, 16.167], [8.248, 2.47, 16.19], [3.93, 2.47, 16.192], [6.095, 1.246, 16.212], [1.776, 1.246, 16.211], [6.866, 0.02, 18.232], [2.548, 0.021, 18.233], [0.398, 6.129, 18.222], [4.718, 6.129, 18.227], [0.389, 1.244, 18.26], [4.709, 1.244, 18.263], [2.564, 7.355, 18.242], [6.882, 7.355, 18.244], [6.875, 4.906, 18.25], [2.558, 4.906, 18.246], [0.389, 11.015, 18.249], [4.708, 11.014, 18.25], [6.848, 2.453, 18.272], [2.53, 2.454, 18.271], [0.374, 8.556, 18.242], [4.693, 8.555, 18.244], [0.385, 3.677, 18.233], [4.705, 3.677, 18.238], [2.54, 9.787, 18.233], [6.86, 9.787, 18.233], [5.451, 2.445, 20.341], [1.132, 2.443, 20.334], [7.615, 8.558, 20.319], [3.298, 8.556, 20.32], [7.631, 3.672, 20.334], [3.315, 3.671, 20.333], [1.154, 9.779, 20.323], [5.472, 9.778, 20.323], [5.456, 7.324, 20.334], [1.135, 7.325, 20.324], [7.608, 1.213, 20.349], [3.291, 1.214, 20.353], [5.45, 4.873, 20.324], [1.127, 4.871, 20.311], [7.605, 10.98, 20.32], [3.285, 10.98, 20.319], [7.616, 6.102, 20.328], [3.3, 6.101, 20.324], [1.132, 12.208, 20.338], [5.45, 12.205, 20.34], [4.056, 4.87, 22.41], [8.373, 4.874, 22.4], [6.211, 10.984, 22.396], [1.895, 10.983, 22.395], [6.225, 6.102, 22.422], [1.904, 6.094, 22.394], [8.38, 12.21, 22.433], [4.059, 12.209, 22.434], [4.053, 9.75, 22.404], [8.372, 9.754, 22.408], [6.21, 3.642, 22.414], [1.895, 3.637, 22.394], [4.031, 7.302, 22.421], [8.344, 7.313, 22.414], [6.183, 1.193, 22.442], [1.866, 1.196, 22.446], [6.198, 8.522, 22.432], [1.876, 8.517, 22.419], [8.359, 2.41, 22.436], [4.044, 2.414, 22.448]]}}, {"contact_face": "(100)", "contact_strains_percent": [6.2, -6.7], "area_angstrom2": 79.1, "formula": "As36In36Mo16Ni74", "electron_barrier_eV": -0.49, "hole_barrier_eV": 0.74, "interface_energy_J_per_m2": 0.76, "k_mesh": [4, 4, 1], "largest_force_eV_per_angstrom": 0.049, "relaxation_settled": true, "thickest_mixed_layer_angstrom": 0.5, "contact_atoms": 90, "contact_atoms_over_3.6_angstrom_from_the_semiconductors": 53, "structure_from_the_learned_potential": {"lattice_angstrom": [[4.319, 6.108, 0.0], [-8.638, 6.108, 0.0], [1.299, 3.067, 38.518]], "species": ["Ni", "Ni", "Ni", "Ni", "Ni", "Ni", "Ni", "Ni", "Mo", "Mo", "Mo", "Mo", "Ni", "Ni", "Ni", "Ni", "Ni", "Ni", "Ni", "Ni", "Ni", "Ni", "Ni", "Ni", "As", "In", "As", "In", "In", "As", "As", "In", "As", "In", "In", "As", "As", "In", "As", "In", "In", "As", "In", "As", "In", "As", "In", "As", "In", "As", "In", "As", "In", "As", "In", "As", "In", "As", "In", "As", "In", "As", "In", "As", "In", "As", "In", "As", "In", "As", "In", "As", "In", "As", "In", "As", "In", "As", "In", "In", "As", "As", "As", "In", "In", "As", "As", "In", "As", "In", "In", "As", "In", "Ni", "In", "As", "As", "Ni", "Ni", "Ni", "Ni", "Ni", "Ni", "Ni", "Ni", "Ni", "Ni", "Ni", "Ni", "Ni", "Mo", "Mo", "Mo", "Mo", "Ni", "Ni", "Ni", "Ni", "Ni", "Ni", "Ni", "Ni", "Ni", "Ni", "Ni", "Ni", "Ni", "Ni", "Ni", "Ni", "Mo", "Mo", "Mo", "Mo", "Ni", "Ni", "Ni", "Ni", "Ni", "Ni", "Ni", "Ni", "Ni", "Ni", "Ni", "Ni", "Ni", "Ni", "Ni", "Ni", "Mo", "Mo", "Mo", "Mo", "Ni", "Ni", "Ni", "Ni", "Ni", "Ni", "Ni", "Ni"], "cartesian_positions_angstrom": [[1.252, 3.19, -16.032], [-3.115, 6.256, -16.022], [-0.917, 9.292, -16.007], [3.359, 6.234, -15.994], [-1.076, 2.544, -15.447], [-5.447, 5.608, -15.417], [-3.222, 8.651, -15.412], [1.017, 5.609, -15.344], [-5.614, 8.046, -14.887], [-1.41, 4.978, -14.859], [0.886, 8.094, -14.859], [-3.52, 11.114, -14.828], [-3.742, 4.377, -14.355], [0.615, 1.337, -14.257], [-1.412, 7.37, -14.271], [2.738, 4.39, -14.211], [0.421, 3.673, -13.81], [2.668, 6.78, -13.747], [-3.739, 6.803, -13.715], [-1.749, 9.899, -13.672], [-6.188, 6.3, -13.186], [-1.962, 3.17, -13.191], [-4.153, 9.209, -13.153], [0.064, 8.468, -12.572], [-6.507, 8.631, -12.534], [0.098, 5.79, -12.476], [-2.322, 8.113, -12.242], [-4.214, 11.715, -12.138], [-4.29, 5.025, -11.979], [2.059, 7.562, -11.66], [-0.042, 4.74, -9.904], [2.112, 3.216, -9.788], [-4.277, 10.718, -9.711], [-2.201, 9.076, -9.624], [-2.022, 3.066, -9.514], [-4.299, 4.414, -9.492], [-6.492, 7.71, -7.664], [0.015, 6.057, -7.589], [-2.165, 7.549, -7.523], [-8.586, 6.12, -7.525], [-4.378, 6.154, -7.5], [2.188, 7.556, -7.481], [-2.16, 9.162, -5.399], [-4.319, 4.581, -5.399], [-6.478, 9.162, -5.399], [-4.319, 10.689, -5.399], [-2.16, 3.054, -5.399], [0.0, 4.581, -5.399], [-4.319, 6.108, -3.239], [-2.16, 7.635, -3.239], [-8.638, 6.108, -3.239], [-6.478, 7.635, -3.239], [0.0, 6.108, -3.239], [-2.16, 1.527, -3.239], [-2.16, 9.162, -1.08], [-4.319, 4.581, -1.08], [-6.478, 9.162, -1.08], [-4.319, 10.689, -1.08], [-2.16, 3.054, -1.08], [0.0, 4.581, -1.08], [-4.319, 6.108, 1.08], [-2.16, 7.635, 1.08], [-8.638, 6.108, 1.08], [-6.478, 7.635, 1.08], [0.0, 6.108, 1.08], [-2.16, 1.527, 1.08], [-2.16, 9.162, 3.239], [-4.319, 4.581, 3.239], [-6.478, 9.162, 3.239], [-4.319, 10.689, 3.239], [-2.16, 3.054, 3.239], [0.0, 4.581, 3.239], [-4.319, 6.108, 5.399], [-2.16, 7.635, 5.399], [-8.638, 6.108, 5.399], [-6.478, 7.635, 5.399], [0.0, 6.108, 5.399], [-2.16, 1.527, 5.399], [-2.167, 3.158, 7.428], [-2.184, 9.277, 7.463], [0.043, 4.548, 7.552], [-4.407, 10.645, 7.565], [-4.32, 4.628, 7.617], [-6.49, 9.026, 7.645], [-0.083, 6.372, 9.414], [-2.086, 1.511, 9.464], [-2.24, 7.828, 9.643], [-4.329, 12.112, 9.736], [-6.382, 7.366, 9.774], [-4.042, 5.867, 9.97], [-2.202, 2.759, 11.703], [-0.227, 5.765, 12.002], [-6.941, 8.375, 12.122], [-2.755, 5.269, 12.297], [-2.728, 7.924, 12.27], [-4.68, 11.346, 12.426], [-4.94, 4.602, 12.744], [1.657, 4.73, 12.831], [-2.866, 10.237, 13.325], [-5.07, 6.937, 13.378], [-0.763, 4.016, 13.4], [1.226, 7.088, 13.44], [-5.191, 9.434, 13.843], [-7.556, 6.52, 13.92], [-1.157, 6.514, 13.977], [-3.133, 3.403, 14.002], [-1.126, 8.906, 14.457], [3.11, 5.827, 14.516], [1.021, 2.808, 14.54], [-3.346, 5.781, 14.621], [-1.328, 2.095, 15.01], [-3.476, 8.222, 15.05], [0.741, 5.233, 15.088], [-5.738, 5.242, 15.141], [-5.899, 7.678, 15.604], [-3.77, 10.688, 15.628], [-1.603, 4.562, 15.657], [0.544, 7.684, 15.666], [0.405, 0.894, 16.233], [-3.955, 3.969, 16.261], [2.534, 3.972, 16.196], [-1.765, 6.993, 16.262], [0.185, 3.328, 16.782], [-4.154, 6.408, 16.831], [2.341, 6.392, 16.782], [-1.978, 9.437, 16.774], [-2.138, 2.682, 17.308], [-6.482, 5.753, 17.414], [0.008, 5.75, 17.384], [-4.307, 8.811, 17.324], [-0.206, 8.2, 17.955], [-4.534, 11.245, 17.934], [-2.371, 5.128, 17.945], [-6.679, 8.198, 17.926], [-0.423, 1.474, 18.519], [-4.743, 4.532, 18.527], [1.738, 4.525, 18.493], [-2.588, 7.579, 18.52], [1.562, 6.945, 19.084], [-2.759, 9.989, 19.07], [-0.596, 3.879, 19.071], [-4.929, 6.953, 19.106], [-2.962, 3.266, 19.652], [-7.296, 6.333, 19.68], [-0.811, 6.325, 19.662], [-5.133, 9.382, 19.653], [-0.986, 8.743, 20.238], [3.332, 5.691, 20.22], [-3.147, 5.684, 20.23], [1.173, 2.63, 20.234], [-3.372, 8.13, 20.8], [0.964, 5.069, 20.782], [-5.52, 5.08, 20.803], [-1.204, 2.024, 20.826], [0.743, 7.521, 21.405], [-3.581, 10.571, 21.35], [-1.414, 4.459, 21.364], [-5.74, 7.524, 21.419], [-1.583, 6.869, 21.936], [2.713, 3.829, 21.963], [-3.746, 3.822, 21.956], [0.578, 0.769, 21.976]]}, "structure_relaxed_in_r2scan": {"lattice_angstrom": [[4.319, 6.108, 0.0], [-8.638, 6.108, 0.0], [1.335, 3.047, 38.527]], "species": ["Ni", "Ni", "Ni", "Ni", "Ni", "Ni", "Ni", "Ni", "Mo", "Mo", "Mo", "Mo", "Ni", "Ni", "Ni", "Ni", "Ni", "Ni", "Ni", "Ni", "Ni", "Ni", "Ni", "Ni", "As", "In", "As", "In", "In", "As", "As", "In", "As", "In", "In", "As", "As", "In", "As", "In", "In", "As", "In", "As", "In", "As", "In", "As", "In", "As", "In", "As", "In", "As", "In", "As", "In", "As", "In", "As", "In", "As", "In", "As", "In", "As", "In", "As", "In", "As", "In", "As", "In", "As", "In", "As", "In", "As", "In", "In", "As", "As", "As", "In", "In", "As", "As", "In", "As", "In", "In", "As", "In", "Ni", "In", "As", "As", "Ni", "Ni", "Ni", "Ni", "Ni", "Ni", "Ni", "Ni", "Ni", "Ni", "Ni", "Ni", "Ni", "Mo", "Mo", "Mo", "Mo", "Ni", "Ni", "Ni", "Ni", "Ni", "Ni", "Ni", "Ni", "Ni", "Ni", "Ni", "Ni", "Ni", "Ni", "Ni", "Ni", "Mo", "Mo", "Mo", "Mo", "Ni", "Ni", "Ni", "Ni", "Ni", "Ni", "Ni", "Ni", "Ni", "Ni", "Ni", "Ni", "Ni", "Ni", "Ni", "Ni", "Mo", "Mo", "Mo", "Mo", "Ni", "Ni", "Ni", "Ni", "Ni", "Ni", "Ni", "Ni"], "cartesian_positions_angstrom": [[1.248, 3.188, -16.046], [-3.12, 6.26, -16.043], [-0.929, 9.304, -16.019], [3.358, 6.238, -16.004], [-1.088, 2.542, -15.445], [-5.446, 5.609, -15.398], [-3.223, 8.66, -15.408], [1.018, 5.6, -15.359], [-5.594, 8.04, -14.908], [-1.433, 4.985, -14.844], [0.872, 8.078, -14.855], [-3.516, 11.12, -14.825], [-3.742, 4.364, -14.358], [0.631, 1.366, -14.245], [-1.408, 7.389, -14.27], [2.743, 4.375, -14.181], [0.403, 3.7, -13.838], [2.691, 6.766, -13.733], [-3.737, 6.813, -13.705], [-1.771, 9.936, -13.639], [-6.181, 6.32, -13.171], [-2.0, 3.164, -13.2], [-4.149, 9.194, -13.162], [0.059, 8.462, -12.558], [-6.527, 8.648, -12.556], [0.116, 5.794, -12.487], [-2.314, 8.105, -12.241], [-4.198, 11.686, -12.143], [-4.279, 5.015, -11.993], [2.07, 7.549, -11.647], [-0.037, 4.753, -9.888], [2.105, 3.198, -9.842], [-4.283, 10.708, -9.703], [-2.196, 9.059, -9.661], [-2.016, 3.066, -9.551], [-4.298, 4.407, -9.494], [-6.494, 7.719, -7.659], [0.022, 6.06, -7.6], [-2.161, 7.563, -7.513], [-8.595, 6.121, -7.541], [-4.376, 6.152, -7.525], [2.185, 7.583, -7.481], [-2.16, 9.162, -5.399], [-4.319, 4.581, -5.399], [-6.478, 9.162, -5.399], [-4.319, 10.689, -5.399], [-2.16, 3.054, -5.399], [0.0, 4.581, -5.399], [-4.319, 6.108, -3.239], [-2.16, 7.635, -3.239], [-8.638, 6.108, -3.239], [-6.478, 7.635, -3.239], [0.0, 6.108, -3.239], [-2.16, 1.527, -3.239], [-2.16, 9.162, -1.08], [-4.319, 4.581, -1.08], [-6.478, 9.162, -1.08], [-4.319, 10.689, -1.08], [-2.16, 3.054, -1.08], [0.0, 4.581, -1.08], [-4.319, 6.108, 1.08], [-2.16, 7.635, 1.08], [-8.638, 6.108, 1.08], [-6.478, 7.635, 1.08], [0.0, 6.108, 1.08], [-2.16, 1.527, 1.08], [-2.16, 9.162, 3.239], [-4.319, 4.581, 3.239], [-6.478, 9.162, 3.239], [-4.319, 10.689, 3.239], [-2.16, 3.054, 3.239], [0.0, 4.581, 3.239], [-4.319, 6.108, 5.399], [-2.16, 7.635, 5.399], [-8.638, 6.108, 5.399], [-6.478, 7.635, 5.399], [0.0, 6.108, 5.399], [-2.16, 1.527, 5.399], [-2.164, 3.16, 7.439], [-2.176, 9.281, 7.472], [0.044, 4.566, 7.553], [-4.403, 10.654, 7.55], [-4.315, 4.643, 7.59], [-6.491, 9.022, 7.67], [-0.097, 6.397, 9.436], [-2.086, 1.512, 9.464], [-2.253, 7.855, 9.637], [-4.318, 12.113, 9.755], [-6.357, 7.358, 9.777], [-3.977, 5.825, 9.989], [-2.21, 2.752, 11.713], [-0.261, 5.766, 12.0], [-6.952, 8.369, 12.122], [-2.763, 5.244, 12.279], [-2.756, 7.924, 12.287], [-4.695, 11.342, 12.417], [-4.948, 4.627, 12.791], [1.636, 4.735, 12.81], [-2.889, 10.242, 13.355], [-5.102, 6.94, 13.378], [-0.795, 4.031, 13.41], [1.212, 7.081, 13.439], [-5.189, 9.413, 13.802], [-7.575, 6.525, 13.918], [-1.174, 6.535, 13.976], [-3.134, 3.388, 14.019], [-1.146, 8.951, 14.453], [3.088, 5.819, 14.499], [1.011, 2.839, 14.525], [-3.36, 5.773, 14.596], [-1.322, 2.099, 15.003], [-3.505, 8.224, 15.053], [0.735, 5.234, 15.091], [-5.772, 5.267, 15.174], [-5.921, 7.695, 15.586], [-3.794, 10.687, 15.629], [-1.612, 4.564, 15.667], [0.529, 7.687, 15.658], [0.397, 0.897, 16.257], [-3.962, 3.973, 16.271], [2.528, 3.973, 16.221], [-1.783, 7.0, 16.27], [0.184, 3.326, 16.773], [-4.165, 6.416, 16.814], [2.338, 6.389, 16.76], [-1.984, 9.433, 16.755], [-2.145, 2.683, 17.301], [-6.485, 5.75, 17.424], [0.005, 5.75, 17.371], [-4.312, 8.818, 17.322], [-0.203, 8.198, 17.96], [-4.536, 11.249, 17.949], [-2.37, 5.134, 17.954], [-6.676, 8.196, 17.935], [-0.423, 1.474, 18.519], [-4.735, 4.528, 18.529], [1.736, 4.524, 18.498], [-2.584, 7.578, 18.521], [1.57, 6.939, 19.106], [-2.753, 9.984, 19.089], [-0.591, 3.878, 19.091], [-4.917, 6.95, 19.129], [-2.949, 3.253, 19.637], [-7.289, 6.332, 19.675], [-0.799, 6.319, 19.648], [-5.122, 9.372, 19.647], [-0.971, 8.73, 20.242], [3.344, 5.674, 20.229], [-3.13, 5.672, 20.241], [1.192, 2.628, 20.244], [-3.35, 8.115, 20.806], [0.974, 5.062, 20.793], [-5.502, 5.067, 20.805], [-1.178, 2.012, 20.827], [0.77, 7.511, 21.428], [-3.56, 10.558, 21.362], [-1.395, 4.438, 21.384], [-5.717, 7.509, 21.431], [-1.554, 6.846, 21.959], [2.736, 3.811, 21.996], [-3.726, 3.813, 21.978], [0.605, 0.763, 22.009]]}}, {"contact_face": "(101)", "contact_strains_percent": [-1.4, -5.8], "area_angstrom2": 105.5, "formula": "As58In56Mo18Ni96", "electron_barrier_eV": -0.41, "hole_barrier_eV": 0.66, "interface_energy_J_per_m2": 0.86, "k_mesh": [4, 2, 1], "largest_force_eV_per_angstrom": 0.054, "relaxation_settled": true, "thickest_mixed_layer_angstrom": 2.3, "contact_atoms": 114, "contact_atoms_over_3.6_angstrom_from_the_semiconductors": 56, "structure_from_the_learned_potential": {"lattice_angstrom": [[-8.638, 0.0, 0.0], [-4.319, -12.216, 0.0], [4.666, 5.991, 41.203]], "species": ["Ni", "Ni", "Ni", "Ni", "Ni", "Ni", "Mo", "Mo", "Mo", "Mo", "Mo", "Mo", "Ni", "Ni", "Ni", "Ni", "Ni", "Ni", "Ni", "Ni", "Ni", "Ni", "Ni", "Ni", "Ni", "Ni", "Ni", "Ni", "Ni", "Ni", "Ni", "Ni", "Ni", "Ni", "As", "As", "As", "In", "As", "Ni", "In", "In", "As", "In", "In", "As", "As", "In", "In", "As", "In", "As", "As", "In", "As", "In", "As", "As", "In", "In", "As", "As", "In", "In", "In", "As", "As", "In", "In", "As", "In", "As", "In", "As", "In", "As", "In", "As", "In", "As", "In", "As", "In", "As", "In", "As", "In", "As", "In", "As", "In", "As", "In", "As", "In", "As", "In", "As", "In", "As", "In", "As", "In", "As", "In", "As", "In", "As", "In", "As", "In", "As", "In", "As", "In", "As", "In", "As", "As", "In", "As", "In", "In", "As", "In", "In", "As", "As", "In", "In", "As", "As", "In", "As", "As", "As", "In", "As", "In", "In", "In", "Ni", "In", "Ni", "In", "As", "In", "Ni", "Ni", "Ni", "As", "Ni", "Ni", "As", "As", "Ni", "Ni", "As", "Ni", "Ni", "Ni", "Ni", "Ni", "Ni", "Ni", "Ni", "Ni", "Ni", "Ni", "Ni", "Ni", "Ni", "Ni", "Ni", "Mo", "Mo", "Mo", "Mo", "Mo", "Mo", "Ni", "Ni", "Ni", "Ni", "Ni", "Ni", "Ni", "Ni", "Ni", "Ni", "Ni", "Ni", "Ni", "Ni", "Ni", "Ni", "Ni", "Ni", "Ni", "Ni", "Ni", "Ni", "Ni", "Ni", "Mo", "Mo", "Mo", "Mo", "Mo", "Mo", "Ni", "Ni", "Ni", "Ni", "Ni", "Ni", "Ni", "Ni", "Ni", "Ni", "Ni", "Ni", "Ni", "Ni", "Ni", "Ni", "Ni", "Ni"], "cartesian_positions_angstrom": [[-3.252, -9.031, -18.147], [-6.847, -11.078, -18.171], [-6.105, -0.885, -18.11], [-4.653, -4.947, -18.104], [-8.237, -7.006, -18.097], [-1.058, -2.927, -18.052], [-4.991, -7.359, -17.575], [-12.143, -11.427, -17.563], [-6.379, -3.287, -17.523], [-2.809, -1.275, -17.454], [-9.986, -5.294, -17.439], [-8.451, -9.314, -17.446], [-5.289, -9.709, -17.003], [-8.839, -11.79, -16.934], [-10.322, -7.729, -16.923], [-8.071, -1.608, -16.868], [-6.637, -5.687, -16.838], [-3.055, -3.61, -16.765], [-5.548, -12.132, -16.343], [-10.607, -10.046, -16.3], [-3.424, -5.99, -16.261], [-8.333, -4.005, -16.212], [-4.869, -1.895, -16.203], [-6.626, -7.986, -15.744], [-7.115, -10.435, -15.724], [-8.6, -6.449, -15.701], [-5.063, -4.269, -15.618], [-1.335, -2.271, -15.556], [-6.574, -0.22, -15.523], [-3.874, -8.323, -15.53], [-4.047, -10.711, -15.179], [-8.978, -8.78, -14.959], [-3.146, -0.521, -14.896], [-10.271, -4.681, -14.882], [-9.11, -11.118, -14.737], [-5.15, -6.387, -14.692], [-10.616, -6.981, -14.703], [-6.792, -2.656, -14.494], [-8.747, -0.622, -14.381], [-7.175, -5.205, -14.304], [-3.417, -2.899, -14.101], [-5.739, -9.458, -13.752], [-7.704, -7.462, -13.617], [-11.208, -9.477, -13.522], [-3.981, -0.365, -12.232], [-2.223, -4.535, -12.176], [-6.454, -4.274, -12.088], [-4.414, -6.043, -11.922], [-8.585, -5.79, -11.647], [-6.417, -10.755, -11.616], [-12.863, -12.188, -11.607], [-10.529, -10.96, -11.536], [-4.271, -1.526, -9.82], [-2.219, -3.159, -9.816], [-4.293, -7.625, -9.786], [-6.432, -3.011, -9.7], [-8.639, -7.552, -9.673], [-8.676, -1.672, -9.656], [-10.751, -9.145, -9.627], [-6.486, -9.077, -9.607], [-2.164, -4.582, -7.588], [-6.445, -4.588, -7.582], [-4.31, -0.026, -7.584], [-4.298, -6.122, -7.561], [-0.018, -0.021, -7.551], [-6.482, -10.694, -7.54], [-10.802, -10.717, -7.528], [-8.633, -6.064, -7.497], [-6.478, -3.054, -5.399], [-8.638, -7.635, -5.399], [-2.16, -3.054, -5.399], [-4.319, -7.635, -5.399], [-6.478, -9.162, -5.399], [-4.319, -1.527, -5.399], [-10.797, -9.162, -5.399], [-8.638, -1.527, -5.399], [-4.319, 0.0, -3.239], [-6.478, -4.581, -3.239], [0.0, 0.0, -3.239], [-2.16, -4.581, -3.239], [-4.319, -6.108, -3.239], [-6.478, -10.689, -3.239], [-8.638, -6.108, -3.239], [-10.797, -10.689, -3.239], [-6.478, -9.162, -1.08], [-4.319, -1.527, -1.08], [-10.797, -9.162, -1.08], [-8.638, -1.527, -1.08], [-2.16, -3.054, -1.08], [-4.319, -7.635, -1.08], [-6.478, -3.054, -1.08], [-8.638, -7.635, -1.08], [-4.319, -6.108, 1.08], [-6.478, -10.689, 1.08], [-8.638, -6.108, 1.08], [-10.797, -10.689, 1.08], [-8.638, 0.0, 1.08], [-2.16, -4.581, 1.08], [-4.319, 0.0, 1.08], [-6.478, -4.581, 1.08], [-2.16, -3.054, 3.239], [-4.319, -7.635, 3.239], [-6.478, -3.054, 3.239], [-8.638, -7.635, 3.239], [-10.797, -9.162, 3.239], [-8.638, -1.527, 3.239], [-6.478, -9.162, 3.239], [-4.319, -1.527, 3.239], [-8.638, 0.0, 5.399], [-2.16, -4.581, 5.399], [-4.319, 0.0, 5.399], [-6.478, -4.581, 5.399], [-8.638, -6.108, 5.399], [-10.797, -10.689, 5.399], [-4.319, -6.108, 5.399], [-6.478, -10.689, 5.399], [-6.498, -9.094, 7.492], [-8.681, -7.643, 7.531], [-8.617, -1.562, 7.534], [-6.464, -3.08, 7.53], [-4.314, -1.555, 7.56], [-10.817, -9.181, 7.574], [-2.151, -3.076, 7.585], [-4.315, -7.622, 7.61], [-4.313, -12.07, 9.513], [-8.639, -12.145, 9.614], [-6.491, -10.64, 9.624], [-6.526, -4.686, 9.651], [-8.693, -6.205, 9.712], [-4.302, -6.099, 9.772], [-2.151, -4.586, 9.814], [-10.768, -10.612, 9.836], [-6.631, -2.806, 11.428], [-8.932, -1.538, 11.584], [-4.464, -1.421, 11.82], [-8.538, -7.78, 11.844], [-6.448, -9.484, 11.97], [-4.375, -7.215, 12.242], [-2.11, -3.477, 12.243], [-10.629, -9.57, 12.364], [-4.313, -11.808, 13.3], [-4.3, -9.17, 13.337], [-10.738, -6.372, 13.472], [-3.598, -2.122, 13.806], [-7.368, -6.395, 13.841], [-7.547, -3.465, 13.936], [-5.515, -0.18, 14.016], [-0.785, -2.118, 14.099], [-6.262, -10.384, 14.401], [-4.576, -6.683, 14.596], [-4.172, -4.313, 14.647], [-9.293, -4.7, 14.799], [-11.442, -10.589, 14.902], [-2.282, -0.502, 14.939], [-8.037, -8.946, 15.033], [-5.762, -2.615, 15.046], [-7.554, -0.921, 15.526], [-4.65, -8.944, 15.593], [-6.199, -4.988, 15.619], [-9.521, -7.085, 15.641], [-8.262, -11.14, 15.656], [-2.419, -3.07, 15.662], [-2.682, -5.47, 16.087], [-6.444, -7.392, 16.152], [-4.86, -11.438, 16.174], [-4.126, -1.308, 16.247], [-7.859, -3.273, 16.25], [-9.902, -9.427, 16.331], [-3.003, -7.768, 16.75], [-10.246, -11.815, 16.795], [-0.897, -1.59, 16.786], [-6.585, -9.76, 16.873], [-8.081, -5.676, 16.906], [-4.428, -3.677, 16.913], [-4.733, -6.078, 17.393], [-6.2, -1.973, 17.456], [-9.819, -4.052, 17.482], [-11.922, -10.154, 17.531], [-6.875, -12.137, 17.573], [-8.34, -8.065, 17.616], [-7.923, -0.301, 18.054], [-10.106, -6.421, 18.069], [-6.46, -4.365, 18.084], [-8.626, -10.482, 18.127], [-5.025, -8.422, 18.106], [-2.85, -2.326, 18.121], [-4.597, -0.624, 18.708], [-5.293, -10.792, 18.791], [-6.705, -6.723, 18.746], [-10.364, -8.76, 18.77], [-3.17, -4.712, 18.742], [-8.2, -2.665, 18.701], [-6.976, -9.136, 19.368], [-3.415, -7.102, 19.313], [-4.837, -3.022, 19.319], [-8.428, -5.075, 19.332], [-1.214, -0.986, 19.354], [-10.588, -11.182, 19.337], [-7.285, -11.49, 19.992], [-3.667, -9.458, 20.005], [-5.106, -5.392, 19.957], [-8.709, -7.413, 20.002], [-1.518, -3.36, 19.943], [-6.554, -1.323, 19.956], [-3.256, -1.66, 20.574], [-12.568, -11.844, 20.614], [-5.386, -7.78, 20.616], [-9.004, -9.809, 20.619], [-10.455, -5.746, 20.572], [-6.821, -3.706, 20.58], [-4.966, 0.019, 21.227], [-5.677, -10.166, 21.246], [-7.094, -6.089, 21.217], [-10.719, -8.124, 21.233], [-3.533, -4.051, 21.201], [-8.544, -2.021, 21.192], [-5.228, -2.34, 21.865], [-1.643, -0.3, 21.843], [-7.402, -8.454, 21.871], [-10.977, -10.481, 21.898], [-3.8, -6.427, 21.849], [-8.836, -4.397, 21.807], [-7.657, -10.869, 22.465], [-4.028, -8.829, 22.465], [-5.447, -4.71, 22.467], [-9.099, -6.796, 22.439], [-1.889, -2.721, 22.346], [-6.92, -0.669, 22.453]]}, "structure_relaxed_in_r2scan": {"lattice_angstrom": [[-8.638, 0.0, 0.0], [-4.319, -12.216, 0.0], [4.658, 5.984, 41.236]], "species": ["Ni", "Ni", "Ni", "Ni", "Ni", "Ni", "Mo", "Mo", "Mo", "Mo", "Mo", "Mo", "Ni", "Ni", "Ni", "Ni", "Ni", "Ni", "Ni", "Ni", "Ni", "Ni", "Ni", "Ni", "Ni", "Ni", "Ni", "Ni", "Ni", "Ni", "Ni", "Ni", "Ni", "Ni", "As", "As", "As", "In", "As", "Ni", "In", "In", "As", "In", "In", "As", "As", "In", "In", "As", "In", "As", "As", "In", "As", "In", "As", "As", "In", "In", "As", "As", "In", "In", "In", "As", "As", "In", "In", "As", "In", "As", "In", "As", "In", "As", "In", "As", "In", "As", "In", "As", "In", "As", "In", "As", "In", "As", "In", "As", "In", "As", "In", "As", "In", "As", "In", "As", "In", "As", "In", "As", "In", "As", "In", "As", "In", "As", "In", "As", "In", "As", "In", "As", "In", "As", "In", "As", "As", "In", "As", "In", "In", "As", "In", "In", "As", "As", "In", "In", "As", "As", "In", "As", "As", "As", "In", "As", "In", "In", "In", "Ni", "In", "Ni", "In", "As", "In", "Ni", "Ni", "Ni", "As", "Ni", "Ni", "As", "As", "Ni", "Ni", "As", "Ni", "Ni", "Ni", "Ni", "Ni", "Ni", "Ni", "Ni", "Ni", "Ni", "Ni", "Ni", "Ni", "Ni", "Ni", "Ni", "Mo", "Mo", "Mo", "Mo", "Mo", "Mo", "Ni", "Ni", "Ni", "Ni", "Ni", "Ni", "Ni", "Ni", "Ni", "Ni", "Ni", "Ni", "Ni", "Ni", "Ni", "Ni", "Ni", "Ni", "Ni", "Ni", "Ni", "Ni", "Ni", "Ni", "Mo", "Mo", "Mo", "Mo", "Mo", "Mo", "Ni", "Ni", "Ni", "Ni", "Ni", "Ni", "Ni", "Ni", "Ni", "Ni", "Ni", "Ni", "Ni", "Ni", "Ni", "Ni", "Ni", "Ni"], "cartesian_positions_angstrom": [[-3.251, -9.039, -18.163], [-6.846, -11.086, -18.186], [-6.095, -0.889, -18.122], [-4.646, -4.956, -18.122], [-8.23, -7.01, -18.136], [-1.055, -2.93, -18.074], [-4.998, -7.359, -17.584], [-12.149, -11.42, -17.56], [-6.38, -3.281, -17.53], [-2.808, -1.28, -17.484], [-9.987, -5.299, -17.464], [-8.446, -9.303, -17.442], [-5.299, -9.704, -17.022], [-8.837, -11.796, -16.936], [-10.322, -7.735, -16.942], [-8.072, -1.608, -16.898], [-6.636, -5.676, -16.856], [-3.053, -3.607, -16.766], [-5.544, -12.145, -16.357], [-10.616, -10.035, -16.283], [-3.42, -5.995, -16.296], [-8.349, -4.01, -16.238], [-4.878, -1.906, -16.201], [-6.654, -7.99, -15.801], [-7.107, -10.449, -15.72], [-8.602, -6.452, -15.727], [-5.048, -4.28, -15.615], [-1.332, -2.27, -15.568], [-6.592, -0.221, -15.531], [-3.882, -8.333, -15.533], [-4.074, -10.717, -15.173], [-8.959, -8.774, -14.961], [-3.117, -0.538, -14.903], [-10.277, -4.7, -14.917], [-9.108, -11.139, -14.748], [-5.107, -6.412, -14.701], [-10.612, -7.01, -14.716], [-6.824, -2.67, -14.529], [-8.74, -0.642, -14.373], [-7.121, -5.222, -14.386], [-3.399, -2.911, -14.111], [-5.747, -9.422, -13.768], [-7.668, -7.44, -13.609], [-11.18, -9.517, -13.559], [-3.946, -0.364, -12.263], [-2.249, -4.507, -12.135], [-6.481, -4.237, -12.085], [-4.444, -6.016, -11.968], [-8.6, -5.772, -11.697], [-6.41, -10.748, -11.626], [-12.851, -12.166, -11.636], [-10.508, -10.96, -11.523], [-4.286, -1.505, -9.798], [-2.234, -3.145, -9.801], [-4.31, -7.599, -9.792], [-6.444, -3.007, -9.704], [-8.656, -7.55, -9.698], [-8.684, -1.646, -9.656], [-10.78, -9.14, -9.635], [-6.493, -9.074, -9.622], [-2.164, -4.578, -7.568], [-6.451, -4.583, -7.568], [-4.313, -0.018, -7.593], [-4.3, -6.12, -7.574], [-0.021, -0.012, -7.567], [-6.489, -10.683, -7.53], [-10.804, -10.708, -7.516], [-8.635, -6.074, -7.523], [-6.478, -3.054, -5.399], [-8.638, -7.635, -5.399], [-2.16, -3.054, -5.399], [-4.319, -7.635, -5.399], [-6.478, -9.162, -5.399], [-4.319, -1.527, -5.399], [-10.797, -9.162, -5.399], [-8.638, -1.527, -5.399], [-4.319, 0.0, -3.239], [-6.478, -4.581, -3.239], [0.0, 0.0, -3.239], [-2.16, -4.581, -3.239], [-4.319, -6.108, -3.239], [-6.478, -10.689, -3.239], [-8.638, -6.108, -3.239], [-10.797, -10.689, -3.239], [-6.478, -9.162, -1.08], [-4.319, -1.527, -1.08], [-10.797, -9.162, -1.08], [-8.638, -1.527, -1.08], [-2.16, -3.054, -1.08], [-4.319, -7.635, -1.08], [-6.478, -3.054, -1.08], [-8.638, -7.635, -1.08], [-4.319, -6.108, 1.08], [-6.478, -10.689, 1.08], [-8.638, -6.108, 1.08], [-10.797, -10.689, 1.08], [-8.638, 0.0, 1.08], [-2.16, -4.581, 1.08], [-4.319, 0.0, 1.08], [-6.478, -4.581, 1.08], [-2.16, -3.054, 3.239], [-4.319, -7.635, 3.239], [-6.478, -3.054, 3.239], [-8.638, -7.635, 3.239], [-10.797, -9.162, 3.239], [-8.638, -1.527, 3.239], [-6.478, -9.162, 3.239], [-4.319, -1.527, 3.239], [-8.638, 0.0, 5.399], [-2.16, -4.581, 5.399], [-4.319, 0.0, 5.399], [-6.478, -4.581, 5.399], [-8.638, -6.108, 5.399], [-10.797, -10.689, 5.399], [-4.319, -6.108, 5.399], [-6.478, -10.689, 5.399], [-6.496, -9.09, 7.506], [-8.683, -7.636, 7.525], [-8.613, -1.555, 7.52], [-6.461, -3.088, 7.555], [-4.314, -1.551, 7.545], [-10.815, -9.185, 7.59], [-2.148, -3.068, 7.593], [-4.311, -7.616, 7.589], [-4.31, -12.073, 9.528], [-8.645, -12.148, 9.625], [-6.492, -10.648, 9.605], [-6.51, -4.68, 9.68], [-8.688, -6.192, 9.725], [-4.286, -6.129, 9.793], [-2.155, -4.578, 9.794], [-10.771, -10.602, 9.826], [-6.625, -2.778, 11.469], [-8.952, -1.547, 11.571], [-4.449, -1.42, 11.806], [-8.508, -7.778, 11.849], [-6.444, -9.51, 11.977], [-4.37, -7.253, 12.232], [-2.127, -3.506, 12.253], [-10.63, -9.564, 12.403], [-4.314, -11.829, 13.314], [-4.313, -9.215, 13.342], [-10.772, -6.352, 13.478], [-3.6, -2.138, 13.81], [-7.359, -6.391, 13.857], [-7.549, -3.474, 13.968], [-5.499, -0.188, 14.014], [-0.792, -2.131, 14.076], [-6.272, -10.419, 14.39], [-4.64, -6.677, 14.568], [-4.159, -4.325, 14.642], [-9.31, -4.7, 14.809], [-11.422, -10.592, 14.891], [-2.283, -0.521, 14.946], [-8.025, -8.946, 15.049], [-5.755, -2.61, 15.057], [-7.564, -0.934, 15.493], [-4.655, -8.923, 15.597], [-6.201, -4.971, 15.633], [-9.538, -7.086, 15.62], [-8.258, -11.143, 15.661], [-2.406, -3.073, 15.666], [-2.68, -5.477, 16.115], [-6.456, -7.385, 16.162], [-4.843, -11.429, 16.182], [-4.119, -1.308, 16.241], [-7.859, -3.266, 16.262], [-9.894, -9.424, 16.331], [-2.991, -7.774, 16.772], [-10.252, -11.817, 16.775], [-0.898, -1.577, 16.778], [-6.579, -9.753, 16.865], [-8.086, -5.667, 16.896], [-4.42, -3.674, 16.911], [-4.737, -6.08, 17.392], [-6.199, -1.971, 17.46], [-9.818, -4.039, 17.491], [-11.919, -10.142, 17.545], [-6.872, -12.122, 17.573], [-8.343, -8.057, 17.617], [-7.92, -0.301, 18.059], [-10.101, -6.41, 18.083], [-6.456, -4.353, 18.096], [-8.637, -10.475, 18.124], [-5.022, -8.415, 18.118], [-2.857, -2.313, 18.127], [-4.6, -0.61, 18.698], [-5.29, -10.787, 18.787], [-6.706, -6.714, 18.741], [-10.362, -8.756, 18.772], [-3.164, -4.712, 18.735], [-8.198, -2.662, 18.711], [-6.988, -9.129, 19.372], [-3.414, -7.103, 19.323], [-4.843, -3.018, 19.318], [-8.432, -5.077, 19.349], [-1.224, -0.982, 19.358], [-10.605, -11.178, 19.342], [-7.284, -11.5, 19.986], [-3.67, -9.463, 20.01], [-5.104, -5.4, 19.962], [-8.703, -7.417, 20.005], [-1.52, -3.37, 19.944], [-6.552, -1.328, 19.963], [-3.262, -1.662, 20.576], [-12.573, -11.847, 20.622], [-5.392, -7.782, 20.629], [-9.001, -9.814, 20.627], [-10.46, -5.746, 20.586], [-6.816, -3.706, 20.601], [-4.969, 0.019, 21.235], [-5.69, -10.163, 21.27], [-7.091, -6.083, 21.243], [-10.722, -8.126, 21.247], [-3.544, -4.05, 21.218], [-8.552, -2.021, 21.212], [-5.229, -2.342, 21.886], [-1.641, -0.308, 21.847], [-7.402, -8.458, 21.887], [-10.976, -10.482, 21.905], [-3.801, -6.434, 21.868], [-8.833, -4.404, 21.815], [-7.666, -10.875, 22.476], [-4.041, -8.841, 22.488], [-5.454, -4.715, 22.504], [-9.106, -6.805, 22.454], [-1.901, -2.735, 22.355], [-6.935, -0.676, 22.466]]}}], "notes_on_the_results": {"notes": ["at electron barriers under 0.11 eV the Fermi level is inside r²SCAN's own conduction band, whose electrons may hold the barrier up", "in 1 of its 4 cells the two crystals have mixed, so the interface isn't abrupt: the barrier there is that of the mixed layer found, and not of the contact's own crystal and face, and the interface energy includes the heat of that reaction, as far as this thin cell and short search let it go", "the search could add or remove atoms at the chemical potentials given, as if from a reservoir, and the interface energy includes what that gained; had the two crystals been their only source, with pure elements left over, the same cells would give 0.98 J/m², or less if those elements reacted in turn"]}, "run_times": ["structure search with the learned potential PET-MAD, 6 runs (162 to 237 atoms): 1,100 to 1,800 s each on 16 vCPUs (AMD EPYC, Intel Xeon).", "r²SCAN relaxation in our DFT code, 3 runs (222 to 237 atoms): 272 to 463 s each on 60 vCPUs (AMD EPYC).", "r²SCAN single point in our DFT code (222 atoms): 839 s on 60 vCPUs (AMD EPYC).", "r²SCAN single point in our DFT code, 3 runs (162 to 237 atoms): 252 to 521 s each on 60 vCPUs (AMD EPYC, Intel Xeon).", "r²SCAN relaxation in our DFT code (162 atoms): 358 s on 16 vCPUs (AMD EPYC)."]}